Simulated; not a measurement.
{"formula": "Ca2TiPt7P3", "space_group": "I-4m2", "property": "Bader charges", "method": {"name": "r²SCAN, with Bader's analysis of the density", "program": "our DFT code", "known_error": "In our tests on over 100 crystals, our DFT code's and VASP's mean charges of an element differed by 0.01 e in the median, and by about 0.3 e at most, in perchlorates, where our DFT code's match a calculation with all the electrons."}, "notes": ["Sites are numbered by element in the order of the structure's list, and are given only where an element's atoms differ by 0.05 e or more.", "A Bader charge is not an oxidation state: in a salt it's usually smaller, and in an alloy it also counts how the atoms share the space.", "Our own script averages the atoms' charges, and gives any maximum of the density on a bond between two like atoms of a non-metal or metalloid to those atoms.", "Electrons between the atoms, as in an electride, count as an atom's unless the density has a maximum there.", "The values leave out spin–orbit coupling."], "values": {"mean_charges_e": {"Ca": 1.44, "Ti": 1.71, "Pt": -0.58, "P": -0.17}, "charges_of_unlike_sites_e": {"Pt1": -0.58, "Pt2": -0.77, "Pt3": -0.5, "Pt4": -0.49, "P1": -0.24, "P2": -0.13}, "mean_basin_volumes_Å3": {"Ca": 12.3, "Ti": 9.1, "Pt": 19.9, "P": 15.3}}, "structure": {"cell": {"a": 4.02, "c": 27.064}, "sites": [["Ca", "4e", 0, 0, 0.1667], ["Ti", "2a", 0, 0, 0], ["Pt", "2b", 0, 0, 0.5], ["Pt", "4e", 0, 0, 0.293], ["Pt", "4f", 0, 0.5, 0.0706], ["Pt", "4f", 0, 0.5, 0.5717], ["P", "2c", 0, 0.5, 0.25], ["P", "4e", 0, 0, 0.3776]], "relaxed_in": "r²SCAN", "starting_structure": "a calculated one, made by putting other elements into a structure from the Materials Project or the Crystallography Open Database and relaxing it with the learned potential PET-OMat"}, "ground_state": {"method": "r²SCAN", "program": "our DFT code", "energy_above_hull_meV_per_atom": 0, "magnetic_order": "none"}, "run_times": {"this_property": ["Our DFT code, r²SCAN single point with Bader charges (13 atoms, 400 k-points): 36 s on 4 vCPUs (AMD EPYC)."]}}